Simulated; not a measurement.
{"material": "3 layers of α-In₂Se₃-type Ga₂Se₃ (fourfold side up), stacked as AcBbA BaCcB CbAaC", "series": ["3 layers of α-In₂Se₃-type Ga₂Se₃: the stacking changes"], "method": "Plane-wave PAW DFT in VASP, with static nuclei and a dipole correction, for a free-standing stack. It's relaxed in r²SCAN+rVV10 at 480 eV and 12×12 k-points, and again in each of rev-vdW-DF2, optB86b-vdW and LDA, on that method's own lattice. The lattice is the lone layer's. HSE06-D3(BJ) gives single points on the r²SCAN+rVV10 structures, at 350 eV and 6×6 k-points. Levels are generalised Kohn–Sham ones, on the mesh and the lines of symmetry, or for HSE06 on its mesh and at the main method's edges and valleys. Spin–orbit coupling is left out unless it's named, and starts with spin were tried in r²SCAN+rVV10. Each layer's type of structure is assumed, and it may never have been made in that form. The stacking is chosen, and keeps its threefold symmetry. It needn't be the lowest. Where a gap is closed, or so small that the smearing lets charge cross it, those k-points are too few. So unless a doubt says otherwise, the levels there, and any step and moved electrons, are from single points with 30×30 k-points and a smearing of 0.01 eV. So is the binding energy, while the structures keep the usual settings. The FFT grids are set by hand, so that compared runs share them, and VASP warns wherever one is under its accurate size.", "definitions": "A stacking's letters are its planes' sites from the bottom, with capitals for the anions and a space between layers. Two layers are parallel if the sites run the same way from the first plane of each to its second. The binding energy is against the layers alone on the same lattice, per area of one interface, and a spacing is between the facing planes of atoms. The potential's step is the electrostatic potential in the vacuum above less that below, and so is positive where the dipole points up. An electron's vacuum level is that much higher below than above. The polarisation is the dipole per area, which is ε₀ times the step. The moved electrons are those that cross the middle of a gap as the layers are put together.", "known_errors": ["Against measurements, r²SCAN+rVV10's mean absolute error, as a share of their mean, is 16% for the steps of BN's and four dichalcogenides' parallel stacks of 2 to 6 layers (chiefly Wang et al., arXiv:2108.07659, and Cao et al., arXiv:2407.20303; 14 values, mostly too low; 18% in changes between like cases, with 13 of 16 the right way; mark met); 0.3% for hexagonal layers' lattice constants, against their bulk crystals' (11 values, mostly too high; 2.2% in changes between like cases, with 53 of 53 the right way; mark met); 1.6% for the distances between layers' middles, against their bulk crystals' (13 values, mostly too high; 3.4% in changes between like cases, with 67 of 67 the right way; mark met). The marks are our own, and were set beforehand.", "r²SCAN+rVV10's steps are 10% off measured ones in bilayers and 20% in thicker stacks, for BN and dichalcogenides. It puts MoS₂'s above those of WS₂, MoSe₂ and WSe₂, where the one study of all four puts it lowest.", "The LDA has no long-range dispersion. Its binding energies in an early sample of bilayers differ from r²SCAN+rVV10's by 34% (144 cases, mostly below, and 50% at worst).", "Band edges and gaps weren't checked against measurements. These methods' gaps, HSE06's included, are usually under a free layer's quasiparticle gap."], "doubts": ["Some of these results are doubtful; see the notes after them."], "layers": [{"layer": "α-In₂Se₃-type Ga₂Se₃ (fourfold side up)", "structure": "of α-In₂Se₃'s type", "r²SCAN+rVV10": {"own_lattice_constant_A": 3.776, "strain_percent": 0.0, "size_of_its_own_step_V": 1.285}}], "each_layer_against_the_one_below": ["parallel", "parallel"], "lattice_constant_A": {"r²SCAN+rVV10": 3.776, "rev-vdW-DF2": 3.808, "optB86b-vdW": 3.8, "LDA": 3.736}, "binding_energy_meV_per_A2": {"r²SCAN+rVV10": 16.61, "LDA": 10.5}, "spacings_from_the_bottom_A": {"r²SCAN+rVV10": [3.267, 3.268], "rev-vdW-DF2": [3.196, 3.189], "optB86b-vdW": [3.196, 3.189], "LDA": [3.07, 3.066]}, "potential's_step_mV": {"r²SCAN+rVV10": 2757.5, "rev-vdW-DF2": 2129.4, "optB86b-vdW": 2165.1, "LDA": 2257.9}, "methods_agree_on_its_sign": "yes", "polarisation_pC_per_m": {"r²SCAN+rVV10": 24.415, "rev-vdW-DF2": 18.854, "optB86b-vdW": 19.17, "LDA": 19.992}, "rise_of_the_mean_potential_at_the_atoms_from_each_layer_to_the_next_mV": {"r²SCAN+rVV10": [734.9, 765.6], "rev-vdW-DF2": [510.9, 565.5], "rev-vdW-DF2 with spin–orbit coupling": [509.2, 562.0], "optB86b-vdW": [522.6, 576.2], "LDA": [510.2, 580.7]}, "electrons_moved_up_across_each_gap_1e12_per_cm2": {"r²SCAN+rVV10": [13.44, 13.12]}, "note_on_the_edges": "In rev-vdW-DF2 with spin–orbit coupling the filled and empty bands cross or nearly touch, so there is little or no gap.", "gap_eV": {"r²SCAN+rVV10": -0.054, "rev-vdW-DF2": -0.165, "optB86b-vdW": -0.14, "LDA": -0.08}, "valence_and_conduction_edges_against_the_vacuum_above_eV": {"r²SCAN+rVV10": [-3.62, -3.674], "rev-vdW-DF2": [-4.054, -4.219], "optB86b-vdW": [-3.981, -4.12], "LDA": [-3.919, -4.0]}, "their_places": {"r²SCAN+rVV10": ["0.32 of the way from Γ to M, with 100%, 0% and 0% on the layers from the bottom", "M, with 0%, 4% and 96% on the layers from the bottom"]}, "r²SCAN+rVV10_structure": {"cell_A": [[3.2704, -1.8882, 0.0], [3.2704, 1.8882, 0.0], [0.0, 0.0, 40.0]], "fractional_positions": {"Se": "0.0000 0.0000 0.1825; 0.3333 0.3333 0.2534; 0.0000 0.0000 0.3397; 0.3333 0.3333 0.4214; 0.6667 0.6667 0.4921; 0.3333 0.3333 0.5784; 0.6667 0.6667 0.6601; 0.0000 0.0000 0.7310; 0.6667 0.6667 0.8173", "Ga": "0.6667 0.6667 0.2135; 0.3333 0.3333 0.3117; 0.0000 0.0000 0.4525; 0.6667 0.6667 0.5504; 0.3333 0.3333 0.6911; 0.0000 0.0000 0.7891"}}, "notes_on_the_results": {"doubts": ["In r²SCAN+rVV10, rev-vdW-DF2, rev-vdW-DF2 with spin–orbit coupling, optB86b-vdW and LDA the gap of the stack is under 0.15 eV, or closed (bands that overlap can show as a negative gap, or as a small positive one). So small a gap is rough, since the k-mesh and the smearing can move it by a few hundredths of an eV or more.", "No result for HSE06: A run crashed, or ran out of time or memory."]}, "run_times": ["r²SCAN+rVV10 relaxation in VASP, 2 runs (5 atoms): 292 to 775 s each on 8 vCPUs (AMD EPYC).", "r²SCAN+rVV10 relaxation in VASP, 2 runs (15 atoms): 663 to 1,845 s each on 32 vCPUs (AMD EPYC).", "r²SCAN+rVV10 relaxation in VASP (5 atoms): 367 s on 16 vCPUs (AMD EPYC).", "r²SCAN+rVV10 single point and bands in VASP, 2 runs (15 atoms): 551 to 1,418 s each on 32 vCPUs (AMD EPYC, Intel Xeon).", "r²SCAN+rVV10 single points in VASP (5 atoms): 190 s on 32 vCPUs (AMD EPYC).", "rev-vdW-DF2 relaxation in VASP, 2 runs (5 atoms): 165 to 254 s each on 8 vCPUs (AMD EPYC).", "rev-vdW-DF2 relaxation in VASP (15 atoms): 945 s on 16 vCPUs (AMD EPYC).", "rev-vdW-DF2 single point and bands in VASP, 2 runs (15 atoms): 347 to 381 s each on 32 vCPUs (AMD EPYC, Intel Xeon).", "rev-vdW-DF2 single point and bands with spin–orbit coupling in VASP, 2 runs (15 atoms): 2,000 to 12,278 s each on 32 vCPUs (AMD EPYC, Intel Xeon).", "rev-vdW-DF2 single points in VASP (5 atoms): 83 s on 16 vCPUs (AMD EPYC).", "optB86b-vdW relaxation in VASP, 2 runs (5 atoms): 199 to 291 s each on 8 vCPUs (AMD EPYC).", "optB86b-vdW relaxation in VASP (15 atoms): 886 s on 16 vCPUs (AMD EPYC).", "optB86b-vdW single point and bands in VASP, 2 runs (15 atoms): 244 to 360 s each on 32 vCPUs (AMD EPYC).", "optB86b-vdW single points in VASP (5 atoms): 109 s on 16 vCPUs (AMD EPYC).", "LDA relaxation in VASP, 2 runs (5 atoms): 109 to 122 s each on 8 vCPUs (AMD EPYC).", "LDA relaxation in VASP (15 atoms): 385 s on 16 vCPUs (AMD EPYC).", "LDA single point and bands in VASP, 2 runs (15 atoms): 174 to 236 s each on 32 vCPUs (AMD EPYC).", "LDA single points in VASP (5 atoms): 118 s on 16 vCPUs (AMD EPYC).", "r²SCAN+rVV10 single points with spin in VASP (15 atoms): 3,363 s on 32 vCPUs (AMD EPYC).", "r²SCAN+rVV10 single points of the layers, together and alone, in VASP (15 atoms): 1,161 s on 32 vCPUs (AMD EPYC).", "hybrid's single point in VASP, with no result as it passed its time limit: 28,804 s on 32 vCPUs (AMD EPYC).", "hybrid's single point in VASP, with no result as it passed its time limit: 28,804 s on 60 vCPUs (Intel Xeon)."]}